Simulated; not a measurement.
{"formula": "KBaVF6", "space_group": "P3m1", "property": "refractive index and optical absorption", "method": {"name": "r²SCAN+U by independent particles, moved to HSE06's gap, without excitons, local fields, phonons or spin–orbit coupling", "program": "dft", "known_error": "We have no test on magnets, and in our tests on 54 other crystals with direct gaps over 1.2 eV, it missed the refractive index measured below the gap by 3% on average."}, "notes": ["In a magnet one shift for all transitions is crude, and those within an ion's own shell, which colour many such crystals, are missing.", "The onsets share the error of HSE06's gap. In our tests on 44 magnetic insulators of 3d metals, HSE06 missed the measured gap, mostly an edge of absorption, by 0.7 eV on average, and was usually too wide.", "The remaining notes are on the crystal's structure and ground state.", "In our tests on five chlorides and bromides, the gap in r²SCAN with a U was up to 1.5 eV too narrow. We have tested no fluoride, whose gap may be several eV too narrow.", "r²SCAN+U can choose the wrong magnetic order, or give one to a crystal that really has none."], "caution": "The crystal's structure or ground state is in some doubt; see the notes after the results.", "structure": {"cell": {"a": 5.725, "c": 4.534}, "sites": [["K", "1a", 0, 0, 0], ["Ba", "1b", "1/3", "2/3", 0.4419], ["V", "1c", "2/3", "1/3", 0.7357], ["F", "3d", 0.4985, 0.5015, 0.9564], ["F", "3d", 0.8291, 0.1709, 0.4962]], "relaxed_in": "r²SCAN+U (U = 1 eV on V)", "starting_structure": "a calculated one from the Alexandria database"}, "values": {"refractive_index_at_long_wavelengths": 1.54, "electronic_permittivity": 2.37, "refractive_index_at_589_nm": 1.55, "refractive_index_at_589_nm_by_polarisation": {"across c": 1.56, "along c": 1.53}, "birefringence_at_long_wavelengths": 0.023, "birefringence_at_589_nm": 0.024, "abbe_number": 80, "onset_of_direct_absorption_at_1_per_μm_eV": 7.13, "onset_above_band_gap_eV": 3.48, "onset_of_direct_absorption_at_10_per_μm_eV": 7.21, "direct_absorption_at_589_nm_per_μm": 0, "efficiency_of_an_ideal_solar_cell_0.5_μm_thick_by_direct_absorption_percent": 0.2}, "ground_state": {"method": "r²SCAN+U", "program": "dft", "energy_above_hull_meV_per_atom": 0, "magnetic_order": "ferromagnetic", "kind_of_order_is_decided_in_this_method": false}, "notes_on_the_results": {"notes": ["Every transition is moved up by 1.80 eV, which makes the least direct gap 3.68 eV, as in HSE06. The band gap in HSE06 is 3.64 eV, and without phonons nothing is absorbed between the two.", "The transition across r²SCAN+U's least direct gap, at M, is forbidden or nearly so: its Kane energy 2|p|²/m is under 0.01 eV. No transition at that point up to 3.0 eV higher has a mean Kane energy of 1 eV.", "Direct absorption that is under 1 per μm, but can still matter in a thick piece, begins at the least direct gap of 3.68 eV.", "Some polarisation reaches 1 per μm at 3.79 eV, and each has done so by 6.05 eV. But they don't all reach it at once until 7.14 eV. By axis, it is first reached at 3.79 eV across c and 6.04 eV along c.", "Up to 11 eV, the mean ε₂, smoothed by 0.1 eV, has peaks of 0.48 at 7.9 eV, 0.55 at 8.9 eV and 2.0 at 10.0 eV.", "The remaining notes are on the crystal's structure and ground state.", "The magnetic order is undecided, since the lowest states are too close to rank with confidence."]}, "run_times": {"this_property": ["HSE06 single point with band energies (9 atoms, 80 k-points, bands at 4 k-points, spin-polarised): 28 s on 16 vCPUs (AMD EPYC).", "r²SCAN+U single point with independent-particle optics (9 atoms, 384 k-points, 76 bands, k·p interpolation between the k-points, spin-polarised): 76 s on 4 vCPUs (AMD EPYC).", "r²SCAN+U single point with independent-particle optics (9 atoms, 384 k-points, 1 k-point for the optics, 24 empty bands, spin-polarised): 59 s on 4 vCPUs (AMD EPYC).", "Together these used 16 vCPU-minutes."]}}